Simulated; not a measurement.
{"material": "Fm-3m Co(100) on I4/mmm ZrH₂(101)", "family": "joints between two conductors", "design": {"substrate": "ZrH2", "film": "Co Fm-3m", "fit": 1}, "method": "One abrupt interface between two stoichiometric slabs in vacuum, at 0 K, with the film strained to the substrate. Indices are on the axes of each space group's standard setting. Each crystal was relaxed beforehand in r²SCAN+rVV10 in VASP. The learned potential PET-MAD ranked its faces and endings, and with D3 chose the arrangement, and but for magnetic metals and some other magnets set the film's thinning and inner displacements and each slab's far face, which DFT holds as they are. r²SCAN+rVV10 in our DFT code (PAW, 480 eV, dipole correction) relaxed up to 6 Å on each side of the interface, and the same atoms of each slab alone, for up to three pairs of endings. The values are those of the pair with the highest work of separation less the cost of its two cuts, which is the potential's less what the bare slabs gain in DFT.", "check_against_measurements": {"summary": "The works were compared with published values for 30 pairs. The 6 pairs of solid elements, whose values rest on estimated surface energies, were 0.27 J/m² off (root mean square), but the 24 of a metal on a carbide, nitride or boride, mostly measured as liquid drops and then raised by 28% (the median by which the solid metals' calculated surface energies exceed their liquids' measured surface tensions), were 1.3 J/m² too high on average, and their differences hardly beat predicting none (1.15 against 1.26 J/m²). The work functions of 41 faces, nearly all of elements, were 0.31 eV off, and 0.11 eV too low on average. Works between other compounds, and the distance, are unchecked. About a fifth of the library was added after this comparison: most of its magnets, ordered alloys and semimetals, every crystal of over 24 atoms, and those with Pr, Nd or a noble gas.", "properties": {"work of separation": {"bar": "missed, with an error in a change of 1.18 J/m², against a bar of 0.45 and 1.44 for predicting no change", "least_change_taken_as_resolved": "1.45 J/m²"}, "contact potential": {"bar": "missed, with an error in a change of 0.41 eV, against a bar of 0.30 and 0.82 for predicting no change", "least_change_taken_as_resolved": "0.45 eV"}}}, "warnings": ["Nothing tests how far the two crystals would react in time, or whether this interface could be grown. Other faces, endings or oxygen contents can give very different values."], "substrate": {"formula": "ZrH2", "space_group": "I4/mmm", "lattice_lengths_A": [3.508, 3.508, 4.443], "face": "(101)", "cells_in_the_ending": 1, "outer_planes_before_relaxing": "H, Zr at 0.7 Å, H at 1.4 Å, H at 2.8 Å", "on_the_relaxed_bare_face": "each element's outermost atom lies at a depth of 0.0 Å for H and 0.9 Å for Zr", "bare_work_function_eV": 3.8}, "film": {"formula": "Co", "space_group": "Fm-3m", "lattice_lengths_A": [3.502, 3.502, 3.502], "face": "(100)", "cells_in_the_ending": 1, "outer_planes_before_relaxing": "Co, Co at 1.8 Å", "note": "The lattice lengths are the unstrained crystal's, and the bare levels the strained film's.", "bare_work_function_eV": 4.51}, "fit": "5 cells of Co(100) on 3 of ZrH₂(101), with [001] along [010], in 29.8 Å² and 71 atoms; the film is strained by +0.2% and −3.0% in the plane and +1.6% along its normal", "values": {"work_of_separation_J_per_m2": 2.94, "shortest_distance_across_A": 1.76, "contact_potential_eV": 0.71}, "standard_errors": {}, "definitions": {"work_of_separation_J_per_m2": "The energy to part the interface into two relaxed slabs, with the film still strained.", "shortest_distance_across_A": "The shortest distance between an atom of the substrate and one of the film.", "contact_potential_eV": "The film's work function less the substrate's, on the bare faces that join."}, "search": ["the learned potential PET-MAD, with D3's dispersion, relaxed 32 placings, and has a work of separation of 3.81 J/m² for this one", "ZrH₂ ends, before relaxing and in one cell of its face, in H, Zr at 0.7 Å, H at 1.4 Å, H at 2.8 Å", "the potential has no spin, and was given Ni in place of Co", "in the search, ferromagnetic Co kept its bulk's structure throughout"], "other_endings": [], "bonding": "shortest distance across 1.76 Å (Co–H, the film's atom first); contacts within 1.17 times their covalent radii and 0.7 Å of both atoms' shortest: Co–H 10.1 per nm² at 1.76–1.82 Å, Co–Zr 6.7 per nm² at 2.55–2.63 Å", "structure": {"cell_A": [[1.848, 2.982, 0.0], [-8.142, 2.982, 0.0], [0.0, 0.0, 35.84]], "symbols": "H Zr H H Zr H H Zr H H Zr H H Zr H H Zr H H Zr H H Zr H H Zr H H Zr H H Zr H H Zr H Co Co Co Co Co Co Co Co Co Co Co Co Co Co Co Co Co Co Co Co Co Co Co Co Co Co Co Co Co Co Co Co Co Co Co", "substrate_atoms": 36, "positions_from_the_learned_potential_A": [[-3.88, 4.47, 6.85], [-5.52, 5.48, 7.72], [-2.38, 3.53, 8.38], [-5.74, 5.62, 9.75], [-2.6, 3.67, 10.51], [-4.27, 4.7, 11.19], [-2.76, 3.77, 12.57], [-4.43, 4.79, 13.25], [-6.06, 5.83, 13.95], [-4.55, 4.77, 15.33], [-4.71, 2.74, 16.09], [-3.06, 3.77, 16.76], [-7.21, 4.47, 6.85], [-0.7, 2.5, 7.72], [-5.71, 3.53, 8.38], [-0.93, 2.63, 9.75], [-5.93, 3.67, 10.51], [0.55, 1.72, 11.19], [-6.09, 3.76, 12.57], [0.4, 1.83, 13.25], [-1.25, 2.84, 13.94], [0.38, 1.97, 15.32], [-7.91, 3.03, 16.1], [-6.24, 3.95, 16.92], [-2.4, 1.49, 6.85], [-4.03, 2.5, 7.72], [-0.9, 0.55, 8.38], [-4.26, 2.63, 9.75], [-1.12, 0.69, 10.51], [-2.78, 1.72, 11.19], [-1.27, 0.79, 12.57], [-2.94, 1.82, 13.24], [-4.59, 2.83, 13.95], [-3.02, 1.84, 15.31], [-1.35, 2.87, 16.08], [-1.46, 0.98, 16.8], [-0.84, 1.64, 28.99], [0.09, 3.14, 27.21], [-0.84, 1.64, 25.43], [0.09, 3.14, 23.65], [-0.84, 1.64, 21.87], [0.09, 3.14, 20.09], [-0.84, 1.64, 18.31], [-3.73, 3.43, 28.99], [-4.65, 1.94, 27.21], [-3.73, 3.43, 25.43], [-4.65, 1.94, 23.65], [-3.73, 3.43, 21.87], [-4.65, 1.94, 20.09], [-3.73, 3.43, 18.31], [-1.36, 4.03, 28.99], [-2.28, 2.54, 27.21], [-1.36, 4.03, 25.43], [-2.28, 2.54, 23.65], [-1.36, 4.03, 21.87], [-2.28, 2.54, 20.09], [-1.36, 4.03, 18.31], [-6.61, 5.22, 28.99], [-7.54, 3.73, 27.21], [-6.61, 5.22, 25.43], [-7.54, 3.73, 23.65], [-6.61, 5.22, 21.87], [-7.54, 3.73, 20.09], [-6.61, 5.22, 18.31], [-6.09, 2.84, 28.99], [-5.17, 4.33, 27.21], [-6.09, 2.84, 25.43], [-5.17, 4.33, 23.65], [-6.09, 2.84, 21.87], [-5.17, 4.33, 20.09], [-6.09, 2.84, 18.31]], "relaxed_positions_A": [[-3.88, 4.47, 6.85], [-5.52, 5.48, 7.72], [-2.38, 3.53, 8.38], [-5.74, 5.62, 9.75], [-2.6, 3.67, 10.51], [-4.27, 4.7, 11.19], [-2.77, 3.77, 12.56], [-4.44, 4.8, 13.25], [-6.08, 5.84, 13.95], [-4.56, 4.78, 15.32], [-4.72, 2.78, 16.05], [-3.07, 3.8, 16.72], [-7.21, 4.47, 6.85], [-0.7, 2.5, 7.72], [-5.71, 3.53, 8.38], [-0.93, 2.63, 9.75], [-5.93, 3.67, 10.51], [0.55, 1.72, 11.19], [-6.1, 3.77, 12.56], [0.38, 1.84, 13.25], [-1.26, 2.85, 13.94], [0.36, 1.96, 15.32], [-7.94, 3.01, 16.06], [-6.27, 3.94, 16.9], [-2.4, 1.49, 6.85], [-4.03, 2.5, 7.72], [-0.9, 0.55, 8.38], [-4.26, 2.63, 9.75], [-1.12, 0.69, 10.51], [-2.78, 1.72, 11.19], [-1.28, 0.8, 12.56], [-2.96, 1.82, 13.25], [-4.61, 2.83, 13.94], [-3.01, 1.85, 15.31], [-1.36, 2.89, 16.06], [-1.47, 1.0, 16.79], [-0.84, 1.64, 29.01], [0.09, 3.13, 27.23], [-0.84, 1.64, 25.45], [0.09, 3.13, 23.67], [-0.84, 1.64, 21.89], [0.07, 3.11, 20.11], [-0.84, 1.59, 18.35], [-3.73, 3.43, 29.01], [-4.65, 1.94, 27.23], [-3.73, 3.43, 25.45], [-4.65, 1.94, 23.67], [-3.72, 3.44, 21.89], [-4.64, 1.98, 20.11], [-3.66, 3.48, 18.35], [-1.36, 4.03, 29.01], [-2.28, 2.54, 27.23], [-1.36, 4.03, 25.45], [-2.28, 2.54, 23.67], [-1.36, 4.03, 21.89], [-2.26, 2.56, 20.12], [-1.34, 4.09, 18.4], [-6.61, 5.22, 29.01], [-7.54, 3.73, 27.23], [-6.61, 5.22, 25.45], [-7.54, 3.73, 23.67], [-6.62, 5.21, 21.89], [-7.57, 3.69, 20.16], [-6.65, 5.15, 18.41], [-6.09, 2.83, 29.01], [-5.17, 4.33, 27.23], [-6.09, 2.83, 25.45], [-5.17, 4.33, 23.67], [-6.09, 2.83, 21.89], [-5.15, 4.32, 20.1], [-6.13, 2.85, 18.35]], "largest_force_eV_per_A": 0.057}, "run_times": ["structure search with the learned potential PET-MAD and D3 (71 atoms): 120 s on 16 vCPUs (AMD EPYC).", "r²SCAN+rVV10 relaxation of a slab in our DFT code, 3 runs (35 to 71 atoms): 34 to 272 s each on 16 vCPUs (AMD EPYC).", "r²SCAN+rVV10 single point of a slab in our DFT code, 3 runs (35 to 71 atoms): 25 to 295 s each on 16 vCPUs (AMD EPYC)."]}